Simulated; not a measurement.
{"formula": "SrGa2B2O7", "space_group": "Cmcm", "property": "phonon spectrum", "method": {"name": "harmonic phonons by finite displacements in r²SCAN", "program": "The DFT code for the forces and phonopy 4.13 for the interpolation, with our own scripts for the force constants and sums", "known_error": "In our tests of r²SCAN on insulators without moments, the highest optical frequency at Γ, without any longitudinal shift, was typically 1.3% from the measured one (91 crystals) and the entropy at 298 K 1.2% (62), with nine in ten within about 6 and 4%, but one soft polar mode was 30% too low."}, "notes": ["The force constants are from frozen waves at 6 distinct wavevectors, on a superlattice that is at least 11 Å across.", "The LO–TO splitting is from Born charges and ε∞ found by perturbation theory with r²SCAN.", "The optical frequencies at Γ are without the shift of the longitudinal modes.", "The sums over the modes are given whether or not the crystal survives to each temperature, and leave out anharmonicity and thermal expansion.", "An instability between the calculated wavevectors could be missed, as could a weak one to a uniform strain.", "The Debye temperature is that of a Debye spectrum with the same mean frequency, and can lie far from the usual one, which rests on the sound waves.", "The dispersion's lines are in the reciprocal axes of the conventional cell, and run from Γ up to the wave that doubles the primitive cell. A point with * is interpolated, which is least sure for the lowest branches, and can make a real mode imaginary. At ζ = 0 the longitudinal modes have their shift for that direction.", "Wavevectors q are in the reciprocal axes of the conventional cell.", "The remaining notes are on the crystal's structure and ground state.", "The gap in r²SCAN is typically 20 to 30% too narrow, by our tests."], "values": {"has_imaginary_modes": false, "highest_frequency_cm-1": 1449, "optical_frequencies_at_gamma_cm-1": [65, 69, 85, 96, 123, 125, 128, 130, 131, 133, 135, 136, 157, 161, 168, 175, 185, 186, 206, 212, 213, 220, 232, 279, 280, 283, 313, 317, 318, 321, 328, 343, 348, 436, 448, 466, 468, 481, 489, 497, 500, 501, 550, 573, 584, 632, 636, 637, 650, 677, 697, 705, 713, 721, 743, 751, 759, 877, 881, 1025, 1031, 1266, 1288, 1314, 1343, 1353, 1363, 1386, 1398], "highest_longitudinal_frequency_at_gamma_cm-1": 1449, "frequencies_at_zone_boundary_cm-1": {"q = (1/2, 1/2, 0)": [41, 60, 65, 83, 84, 85, 99, 106, 113, 125, 134, 142, 143, 149, 154, 159, 166, 170, 185, 186, 193, 199, 207, 213, 224, 229, 281, 284, 288, 304, 315, 316, 322, 324, 347, 388, 432, 440, 465, 468, 480, 492, 500, 504, 525, 547, 574, 588, 633, 635, 640, 648, 678, 697, 710, 714, 727, 740, 748, 761, 875, 881, 1032, 1038, 1271, 1302, 1316, 1339, 1355, 1390, 1401, 1445], "q = (1, 0, 0)": [45, 59, 63, 72, 89, 107, 108, 122, 125, 127, 145, 149, 155, 160, 161, 164, 170, 176, 184, 189, 190, 211, 213, 214, 228, 228, 258, 278, 290, 292, 306, 314, 319, 324, 347, 381, 419, 436, 469, 481, 488, 490, 493, 500, 504, 564, 580, 582, 628, 639, 640, 648, 677, 697, 710, 714, 728, 736, 748, 751, 871, 885, 1040, 1046, 1278, 1324, 1324, 1325, 1344, 1390, 1415, 1421], "q = (0, 0, 1/2)": [70, 70, 72, 72, 100, 100, 108, 108, 113, 113, 136, 136, 142, 142, 153, 153, 160, 160, 190, 190, 197, 197, 223, 223, 255, 255, 278, 278, 296, 296, 318, 318, 330, 330, 339, 339, 442, 442, 476, 476, 478, 478, 494, 494, 526, 526, 575, 575, 663, 663, 679, 679, 694, 694, 718, 718, 741, 741, 754, 754, 878, 878, 1028, 1028, 1277, 1277, 1329, 1329, 1368, 1368, 1375, 1375], "q = (1/2, 1/2, 1/2)": [73, 73, 80, 80, 98, 98, 104, 104, 120, 120, 130, 130, 152, 152, 175, 175, 181, 181, 190, 190, 205, 205, 207, 207, 254, 254, 263, 263, 295, 295, 312, 312, 331, 331, 356, 356, 434, 434, 468, 468, 488, 488, 497, 497, 525, 525, 574, 574, 664, 664, 680, 680, 705, 705, 714, 714, 723, 723, 745, 745, 877, 877, 1035, 1035, 1286, 1286, 1331, 1331, 1362, 1362, 1392, 1392], "q = (1, 0, 1/2)": [87, 87, 96, 96, 102, 102, 113, 113, 127, 127, 155, 155, 158, 158, 164, 164, 175, 175, 190, 190, 202, 202, 220, 220, 262, 262, 265, 265, 266, 266, 319, 319, 331, 331, 353, 353, 426, 426, 477, 477, 485, 485, 494, 494, 527, 527, 569, 569, 664, 664, 681, 681, 706, 706, 713, 713, 728, 728, 731, 731, 877, 877, 1043, 1043, 1304, 1304, 1333, 1333, 1335, 1335, 1406, 1406]}, "dispersion_cm-1": {"(ζ, 0, 0)": {"ζ = 0": [0, 0, 0, 65, 69, 85, 96, 123, 125, 128, 130, 133, 135, 136, 144, 157, 161, 168, 175, 185, 206, 209, 212, 213, 220, 232, 279, 280, 283, 313, 317, 318, 324, 328, 343, 348, 436, 455, 466, 468, 481, 497, 499, 501, 531, 550, 573, 604, 632, 636, 637, 650, 677, 697, 705, 713, 721, 751, 759, 759, 877, 881, 1028, 1031, 1266, 1314, 1343, 1353, 1356, 1386, 1398, 1406], "ζ = 1/2*": [32, 52, 56, 70, 87, 92, 100, 119, 125, 129, 137, 141, 146, 148, 159, 162, 165, 166, 168, 186, 204, 209, 211, 211, 224, 229, 276, 279, 286, 304, 312, 319, 319, 330, 332, 371, 428, 445, 468, 470, 484, 491, 497, 501, 527, 553, 569, 601, 630, 638, 639, 649, 677, 697, 709, 712, 724, 747, 748, 756, 874, 882, 1033, 1039, 1271, 1315, 1332, 1342, 1350, 1392, 1409, 1411], "ζ = 1": [45, 59, 63, 72, 89, 107, 108, 122, 125, 127, 145, 149, 155, 160, 161, 164, 170, 176, 184, 189, 190, 211, 213, 214, 228, 228, 258, 278, 290, 292, 306, 314, 319, 324, 347, 381, 419, 436, 469, 481, 488, 490, 493, 500, 504, 564, 580, 582, 628, 639, 640, 648, 677, 697, 710, 714, 728, 736, 748, 751, 871, 885, 1040, 1046, 1278, 1324, 1324, 1325, 1344, 1390, 1415, 1421]}, "(0, ζ, 0)": {"ζ = 0": [0, 0, 0, 65, 69, 85, 96, 123, 125, 128, 130, 131, 133, 135, 139, 157, 161, 168, 175, 186, 190, 206, 212, 213, 220, 232, 279, 280, 283, 317, 317, 318, 321, 328, 348, 428, 436, 448, 466, 468, 489, 492, 497, 501, 507, 550, 573, 584, 632, 636, 637, 650, 677, 697, 707, 713, 721, 743, 751, 766, 881, 881, 1025, 1031, 1266, 1288, 1314, 1353, 1363, 1386, 1398, 1449], "ζ = 1/2*": [37, 65, 67, 76, 76, 86, 106, 117, 123, 126, 127, 133, 141, 149, 156, 164, 169, 170, 172, 189, 190, 196, 207, 213, 223, 231, 279, 279, 286, 305, 313, 319, 320, 330, 349, 401, 431, 440, 468, 471, 491, 492, 493, 501, 508, 563, 569, 580, 633, 636, 639, 648, 678, 697, 710, 712, 728, 736, 750, 759, 875, 884, 1032, 1039, 1271, 1302, 1316, 1344, 1349, 1396, 1401, 1440], "ζ = 1": [45, 59, 63, 72, 89, 107, 108, 122, 125, 127, 145, 149, 155, 160, 161, 164, 170, 176, 184, 189, 190, 211, 213, 214, 228, 228, 258, 278, 290, 292, 306, 314, 319, 324, 347, 381, 419, 436, 469, 481, 488, 490, 493, 500, 504, 564, 580, 582, 628, 639, 640, 648, 677, 697, 710, 714, 728, 736, 748, 751, 871, 885, 1040, 1046, 1278, 1324, 1324, 1325, 1344, 1390, 1415, 1421]}, "(0, 0, ζ)": {"ζ = 0": [0, 0, 0, 69, 85, 88, 96, 123, 125, 128, 130, 131, 133, 135, 136, 157, 161, 175, 185, 186, 188, 206, 212, 213, 232, 233, 280, 283, 309, 313, 317, 318, 321, 328, 343, 348, 436, 448, 466, 468, 481, 489, 497, 499, 501, 550, 573, 584, 632, 637, 650, 677, 697, 705, 713, 721, 743, 751, 754, 759, 877, 881, 1025, 1031, 1266, 1288, 1314, 1343, 1353, 1363, 1386, 1398], "ζ = 1/4*": [34, 34, 71, 92, 94, 96, 100, 109, 114, 119, 127, 130, 138, 146, 148, 153, 161, 165, 183, 191, 201, 202, 207, 228, 230, 246, 273, 287, 306, 310, 313, 316, 327, 328, 339, 346, 438, 446, 469, 472, 480, 486, 495, 496, 510, 542, 573, 580, 644, 658, 661, 675, 691, 711, 712, 720, 741, 747, 754, 757, 877, 880, 1026, 1030, 1269, 1285, 1318, 1340, 1356, 1365, 1381, 1390], "ζ = 1/2": [70, 70, 72, 72, 100, 100, 108, 108, 113, 113, 136, 136, 142, 142, 153, 153, 160, 160, 190, 190, 197, 197, 223, 223, 255, 255, 278, 278, 296, 296, 318, 318, 330, 330, 339, 339, 442, 442, 476, 476, 478, 478, 494, 494, 526, 526, 575, 575, 663, 663, 679, 679, 694, 694, 718, 718, 741, 741, 754, 754, 878, 878, 1028, 1028, 1277, 1277, 1329, 1329, 1368, 1368, 1375, 1375]}}, "density_of_states": {"bin_width_cm-1": 100, "percent_of_modes": [8, 21, 11, 9, 10, 7, 8, 9, 3, 0, 3, 0, 2, 8, 1]}, "mean_frequency_cm-1": 500, "mean_frequency_by_element_cm-1": {"Sr": 125, "Ga": 249, "B": 908, "O": 508}, "debye_temperature_of_the_mean_frequency_K": 958, "widest_gap_cm-1": 220, "branch_groups": [{"branches": 38, "range_cm-1": [0, 455], "kinetic_energy_percent": {"O": 52, "Ga": 27, "Sr": 16}}, {"branches": 10, "range_cm-1": [465, 604], "kinetic_energy_percent": {"O": 81, "Ga": 14}}, {"branches": 12, "range_cm-1": [628, 766], "kinetic_energy_percent": {"O": 68, "B": 28}}, {"branches": 2, "range_cm-1": [871, 885], "kinetic_energy_percent": {"O": 84, "B": 14}}, {"branches": 2, "range_cm-1": [1025, 1046], "kinetic_energy_percent": {"O": 95}}, {"branches": 8, "range_cm-1": [1266, 1449], "kinetic_energy_percent": {"B": 69, "O": 31}}], "zero_point_energy_meV_per_atom": 92.9, "vibrational_free_energy_meV_per_atom": {"50 K": 93, "100 K": 91, "200 K": 83, "298 K": 68, "600 K": -9, "1000 K": -162}, "vibrational_entropy_J_per_K_mol_atoms": {"50 K": 1.3, "100 K": 4.8, "200 K": 11.6, "298 K": 17.5, "600 K": 30.8, "1000 K": 42.2}, "isochoric_heat_capacity_J_per_K_mol_atoms": {"50 K": 3.0, "100 K": 7.2, "200 K": 12.8, "298 K": 16.3, "600 K": 21.4, "1000 K": 23.4}, "isochoric_specific_heat_at_298_K_J_per_g_K": 0.542, "mean_on_site_force_constant_N_per_m": {"Sr": 97, "Ga": 371, "B": 650, "O": 344}, "rms_displacement_along_one_axis_at_298_K_Å": {"Sr": 0.093, "Ga": 0.077, "B": 0.091, "O": 0.1}, "rms_displacement_along_one_axis_at_0_K_Å": {"Sr": 0.042, "Ga": 0.038, "B": 0.055, "O": 0.059}, "rms_displacement_by_axis_at_298_K_Å": {"Sr": {"a": 0.091, "b": 0.077, "c": 0.108}, "Ga": {"a": 0.069, "b": 0.079, "c": 0.083}, "B": {"a": 0.073, "b": 0.074, "c": 0.118}, "O": {"a": 0.077, "b": 0.085, "c": 0.13}}}, "structure": {"cell": {"a": 11.71, "b": 8.372, "c": 5.702}, "sites": [["Sr", "4c", 0, 0.1835, 0.25], ["Ga", "8g", 0.2091, 0.9157, 0.25], ["B", "8g", 0.1093, 0.5961, 0.25], ["O", "4c", 0, 0.6624, 0.25], ["O", "8e", 0.1298, 0, 0], ["O", "8g", 0.1303, 0.4353, 0.25], ["O", "8g", 0.1996, 0.6965, 0.25]], "relaxed_in": "r²SCAN", "starting_structure": "a measured one from the Crystallography Open Database"}, "ground_state": {"method": "r²SCAN", "program": "dft", "energy_above_hull_meV_per_atom": 5, "magnetic_order": "none"}, "notes_on_the_results": {"notes": ["The zone's boundary is listed only where a wave doubles the cell. The softest mode there has 47% of its kinetic energy on Sr, 36% on Ga and 16% on O, and moves the atoms mostly along c. Sr moves furthest."]}, "run_times": {"this_property": ["r²SCAN single point (24 atoms, 48 k-points): 17 s on 4 vCPUs (AMD EPYC).", "r²SCAN single point, 97 runs: from 8 s (24 atoms, 48 k-points) to 42 s (48 atoms, 24 k-points) on 16 vCPUs, summing to 32 min.", "r²SCAN DFPT permittivity and Born charges with their ground state (24 atoms, 36 k-points, further k-points of its own for the field's response): 14 s on 16 vCPUs (AMD EPYC).", "phonopy, phonon spectrum and thermal properties from given force constants (24 atoms): 13 s on 4 vCPUs (Intel Xeon).", "phonopy, phonon density of states from given force constants (24 atoms): 3 s on 4 vCPUs (Intel Xeon).", "phonopy, phonon dispersion from given force constants (24 atoms): 2 s on 4 vCPUs (Intel Xeon).", "Together these used 8.7 vCPU-hours."]}}